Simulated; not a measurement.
{"formula": "Mn2CoRu", "space_group": "P4/mmm", "property": "optical response and colour of a metal", "method": {"name": "r²SCAN", "program": "dft", "known_error": "In our tests on 21 metals, its reflectance near 633 nm missed the measured one by 4 percentage points in the median, but by 19 to 28 in copper, TiN and AuAl₂, and in an earlier test by 38 in VN."}, "notes": ["The spectrum is that of independent particles, without local fields or spin–orbit coupling. The free electrons' damping isn't calculated, but taken as 0.1 eV. The transitions between bands are smeared by 0.1 eV, and their lifetimes, which would smooth peaks and dips, are left out.", "A reflectance is a flat surface's at normal incidence, and the colour is that of its mirror reflection in daylight. They and ε are means over polarisations. The film is free-standing and has that mean ε, and the sunlight is AM1.5G. The sphere is far smaller than the wavelength, and a value for a range is a mean over photon energy. The dip is the lowest clear local minimum from 390 to 750 nm, and its place is only rough.", "These are the figures of the magnetic order that is given, and can change much with that order. The plasma energy and colour can be far off if the moments are false.", "The lowest plasmon is taken as the first energy at which ε₁ rises through zero with an ε₂ under 2, or under 5 if that zero is sharp. The strongest peak of energy loss can lie far higher. Over 8 eV ε₁ often grazes zero, so the plasmon can be many eV wide, and another zero could have counted. Its energy hasn't been tested against measurement.", "The remaining notes are on the crystal's structure and ground state.", "r²SCAN puts the magnetic metals Cr, Fe and Co too low in energy beside many of their compounds, so one that has been made can seem unstable, most of all where that element is among its competing phases.", "r²SCAN can give a metal moments that are too large, or that the real one lacks, and can choose the wrong order.", "r²SCAN's large moments on Mn made several metals' volumes over 5% too large in our tests."], "structure": {"cell": {"a": 2.89, "c": 6.001}, "sites": [["Mn", "2g", 0, 0, 0.2341], ["Co", "1c", 0.5, 0.5, 0], ["Ru", "1d", 0.5, 0.5, 0.5]], "relaxed_in": "r²SCAN", "starting_structure": "a calculated one from the Alexandria database"}, "values": {"unscreened_plasma_energy_of_free_electrons_eV": 4.34, "least_unscreened_plasma_energy_over_polarisations_eV": 3.85, "polarisation_of_plasmon_and_onset": "across c", "lowest_plasmon_eV": 9.7, "interband_onset_eV": null, "reflectance_percent": {"450 nm": 56, "550 nm": 55, "633 nm": 54, "650 nm": 54}, "permittivity_at_633_nm": {"ε1": 4.3, "ε2": 23}, "dip_in_reflectance": {"wavelength_nm": 630, "reflectance_percent": 54}, "interband_ε2": {"0.5 eV": 74, "0.75 eV": 50, "1 eV": 51, "1.25 eV": 45, "1.5 eV": 29, "2 eV": 24, "3 eV": 21, "5 eV": 7.4}, "colour_CIELAB": {"L*": 79, "a*": -1, "b*": 0, "C*": 1}, "sunlight_absorbed_by_an_opaque_piece_percent": 39, "daylight_through_a_10_nm_film_percent": 18, "width_of_hyperbolic_range_eV": 0.0, "absorption_of_a_small_sphere_in_water_um2_per_um3": {"400 to 700 nm": 11, "700 to 1350 nm": 4.2}, "mean_interband_ε2_from_800_to_2500_nm": 48}, "ground_state": {"method": "r²SCAN", "program": "dft", "energy_above_hull_meV_per_atom": 34, "magnetic_order": "ferrimagnetic"}, "notes_on_the_results": {"notes": ["The free electrons' plasma energy is 4.34 eV (4.6 across c and 3.8 along c). The plasmon is given for light polarised across c, where the crystal conducts best. That polarisation's ε₁ first rises through zero at 1.87 eV, but with an ε₂ of 23 that is too damped to count as a plasmon. The lowest zero that is sharp, or has little loss, is the plasmon at 9.70 eV.", "For light polarised across c, the ε₂ of the transitions between bands is already over 1 at 0.3 eV, the lowest energy that is looked at, so no onset is given. A clear window, in which it stays under 1 just above the plasmon, is looked for only where the plasmon lies under 5 eV.", "At 633 nm, depending on the polarisation, it reflects 55% across c and 52% along c, a contrast of 3 points.", "The absorption of a small sphere of it in water has no strong, clear peak between 0.5 and 5 eV, but rises to 61 μm² per μm³ by 5 eV. The sphere's plasmon needs ε₁ near −3.5 and a small ε₂.", "From 2.67 eV to 3.25 eV, ε₁ is negative for one polarisation and positive for another, and that is the widest of several such stretches. But to count as hyperbolic it has to be larger in size than ε₂ in both, and no such range is 0.05 eV wide. Within that stretch it comes nearest at 3.08 eV, where ε is 3.3 + 21i across c and −5.3 + 24i along c."]}, "run_times": {"this_property": ["r²SCAN single point with independent-particle optics (4 atoms, 4,096 k-points, 73 bands, k·p interpolation between the k-points, spin-polarised): 3.2 min on 4 vCPUs (AMD EPYC)."]}}